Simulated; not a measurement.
{"defect": "interstitial H", "place": "0.1 Å into the Si from interface 1, the upper (110) face of Si under SiO₂", "stack": "HfO₂/SiO₂ on Si(110)", "series": ["interstitial H in a stack of HfO₂/SiO₂ on Si(110), by its depth at interface 1, the upper (110) face of Si under SiO₂"], "model": "The clean cell has 290 atoms and is 10.9 × 11.5 Å in the plane. It repeats 15 Å of Si, 5 Å of amorphous SiO₂, 10 Å of amorphous HfO₂ and 5 Å of amorphous SiO₂, with no vacuum. The cell is a periodic stack of 15 Å of Si(110), at its own r²SCAN lattice in the plane, and 10 Å of amorphous HfO₂, of about 8.9 g/cm³, with 5 Å of amorphous SiO₂ between them on each side. The channel's two faces have 20 Si–O and 4 Si–H bonds. The film has just enough oxygen to close every shell. The learned potentials NEP89 and PET-MAD melted the film and cooled it over about 160 ps, with restraints that kept the faces' chosen bonds, the layers and a small dipole, and kept it from crystallising. It was chosen from several such quenches for a clean gap and a weak field in the channel, in r²SCAN. r²SCAN made and undid 24 defects in it, to let it settle, and relaxed its atoms and its period. A real interface has many local structures, and this is only one model.", "method": "Plane-wave PAW DFT in our DFT code, with waves that fade out about a cutoff of 510 eV and end at 561, the one k-point (¼, ¼, ¼) and 0.01 eV of Gaussian smearing. The meta-GGA r²SCAN and the screened hybrid HSE06 each relaxed all the atoms, at a fixed lattice. The learned potential PET-MAD, which knows no charge, relaxed 74 starts near this site and proposed 26 forms. Rough neutral single points, and then the relaxed states' orbitals, suggested which charges could be stable with the Fermi level between about -1.6 and 2.7 eV on HSE06's scale below. No charge past ±4 was tried, nor past ±2 in a cell that differs from the clean one only by an O atom or an added H. r²SCAN relaxed the likeliest forms, and some that were built by rule, with the charge +1, 0 or −1. In each charge that it held, it also relaxed any new form among the lowest two that another learned potential found from those forms and 32 or more distortions. That search had two rounds, whose starts and forms are counted together, repeats included. The second had more and other distortions, and handed up to twice as many forms to r²SCAN. HSE06 relaxed the lowest of them and further starts, with the charge +1, 0 or −1. Each charge's lowest state was then solved again, in every functional, with a free spin and a search for lower electronic states. A charge counts only if it stays at the defect. Its periodic images are removed by this study's own solution of Komsa and Pasquarello's model, with a Gaussian charge and a fitted dipole between layers of calculated permittivity, lined up at the far atoms. As a check, HSE06 relaxed each state again in a cell of twice the area, without that search. A layer's band edges are calculated apart, in the same functional on a k-mesh, and lined up by the potential at its inner atoms. They are the bulk material's, and lack a thin layer's confinement, though a monolayer's are those of the lone sheet. A crystal's have r²SCAN's shift from spin–orbit coupling, which nothing else has, and a glass's lie in the tails of its bands. No energy has vibrations or temperature.", "known_errors": "Against 10 measured levels of dangling bonds at Si and SiC under SiO₂, HSE06 was 0.58 eV off on average (28% of the gap). That failed our check, as it did no better between like cases than predicting no change. On Si its +1/0 levels were on average 0.31 eV too low (28%), and its 0/−1 levels 0.13 eV too high (12%). On SiC those of a C adatom over a second-layer C, which may not be the measured centre, were 2.01 eV too high (62%). Against 46 measured levels of main-group defects in bulk crystals, placed in the middle of such stacks' channels, HSE06 gave a value for 43, and was 0.13 eV off on average (7% of the gap). That missed our marks, but beat predicting no change between like cases. Against 24 measured levels of transition metals placed likewise, HSE06 was 0.18 eV off on average (13% of the gap). That passed our check. Against 9 measured levels in insulators, which are less surely assigned, HSE06 gave a value for 7, and was 0.54 eV off on average (8% of the insulator's calculated gap), mostly too low. That missed our marks, but beat predicting no change between like cases. Against 36 measured valence offsets at insulators, HSE06 was 0.73 eV off on average (36% of their size), mostly too low. That missed our marks, but beat predicting no change between like cases. HSE06's isotropic hyperfine couplings were a median of 22% from 9 measured ones. That missed our marks, but beat predicting no change between like cases. This stack's HSE06 barrier for holes from Si into amorphous SiO₂, as a mean over its interfaces, is 0.91 eV (20%) under the median of 4 laboratories' measurements. This stack's HSE06 barrier for holes from amorphous HfO₂ into amorphous SiO₂, as a mean over its interfaces, is 0.26 eV (25%) under the median of 2 laboratories' measurements. This stack's HSE06 barrier for electrons from the valence edge of Si into amorphous SiO₂, as a mean over its interfaces, is 0.33 eV (8%) under the median of 2 laboratories' measurements. A 4×4 k-mesh moved r²SCAN's formation energies of seven defects by up to 0.03 eV (about 1%) in a stack on Si that is 12 Å wide, and a Si vacancy's by 0.18 eV (about 5%) in one of 11 Å. The search for forms had one round unless the method says two, and it can miss a lower one, above all in a glass. After one round, a harder search put some charge over 0.1 eV lower in r²SCAN in 18 of 70 random defects, by 0.55 eV on average (19% of those formation energies) and up to 1.3. After two, a third round did so in 8 of 50 others, by 0.47 eV on average (23% of those formation energies) and up to 1.0. A state with fewer than two unpaired electrons had our DFT code's light search for lower electronic states, and its standard one lowered none of 180 such states. In 139 defects, VASP's r²SCAN levels on the same structures differed by 0.02 eV on average (0.8% of the first layer's HSE06 gap).", "notes": ["In HSE06's charge 0 the defect's rebonding has left Si91 short of a bond, about 4 Å away and 1.0 Å into the Si from interface 1, the upper (110) face of Si under SiO₂. In charge 0 an unpaired electron is centred there. A carrier on such an atom counts as staying at the defect, but the place given and the model of the images don't follow it there. ", "In charge +1 it lies 1.2 Å into the amorphous SiO₂ from interface 1, the upper (110) face of Si under SiO₂.", "At a level outside the gap of Si, one of the two charges would in time give its carrier to those bands. It stays at the defect here, since this thin cell's gap is wider or its own atoms hold it."], "conventions": "Edges, levels and orbitals count from each functional's own valence edge of Si, where that layer comes nearest to the defect. A formation energy has the Fermi level there, and exchanges atoms with H₂ molecules. Atoms keep their numbers in the clean stack. The near atoms' places count from the defect's centre, with z across the layers. Each is at its periodic image nearest that, so a bond may cross the cell's edge. An IAO charge is an atom's charge in our DFT code's intrinsic atomic orbitals. A distortion includes any shift of whole layers against each other, which so small a cell can exaggerate.", "band_edges_eV": {"HSE06": {"Si": {"valence": 0.0, "conduction": 1.13}, "amorphous SiO₂": {"valence": -3.54, "conduction": 3.94}, "amorphous HfO₂": {"valence": -2.85, "conduction": 2.7}}, "HISS": {"Si": {"valence": 0.0, "conduction": 1.41}, "amorphous SiO₂": {"valence": -4.04, "conduction": 4.5}, "amorphous HfO₂": {"valence": -3.23, "conduction": 3.12}}, "TASK": {"Si": {"valence": 0.0, "conduction": 1.0}, "amorphous SiO₂": {"valence": -3.36, "conduction": 5.13}, "amorphous HfO₂": {"valence": -2.6, "conduction": 2.72}}, "r²SCAN": {"Si": {"valence": 0.0, "conduction": 0.76}, "amorphous SiO₂": {"valence": -2.96, "conduction": 3.4}, "amorphous HfO₂": {"valence": -2.37, "conduction": 2.08}}, "G₀W₀ from HSE06, in the bulk crystal, on HSE06's scale, with no like correction to the defect's levels": {"known_error": "G₀W₀'s edges aren't shown to be better than the hybrids'. It has no vertex terms or vibrations, its gap of Si is 1.41 eV, or 26% over the 1.12 measured at room temperature, and a start from r²SCAN made seven crystals' gaps 6 to 15% narrower.", "Si": {"valence": -0.55, "conduction": 0.86}}}, "lowest held charges as the Fermi level rises through the gap of Si": {"HSE06": ["+1", "−1"], "HISS": ["+1", "−1"], "TASK": ["+1", "−1"], "r²SCAN": ["+1", "−1"]}, "charge_transition_levels": [{"charges": "+1/0", "eV": {"HSE06": 1.14, "HISS": 1.34, "TASK": 0.76, "r²SCAN": 0.7}, "against Si": {"over the conduction edge": ["HSE06"], "in the gap": ["HISS", "TASK", "r²SCAN"]}, "in_HSE06": {"both_charges_can_be_the_lowest": false, "mass_weighted_distortion_angstrom_root_u": 5.4, "note": "The two charges differ in their bonds, so the distortion and any relaxation energy include that rebonding, which may have a barrier.", "from the edges of Si, eV": {"over_valence": 1.14, "under_conduction": -0.02}, "from the edges of amorphous SiO₂, eV": {"over_valence": 4.68, "under_conduction": 2.79}, "from the edges of amorphous HfO₂, eV": {"over_valence": 4.0, "under_conduction": 1.56}, "at the fixed atoms of charge 0": {"vertical_level_eV": 0.08, "relaxation_energy_eV": 1.06}, "eV in a cell of twice the area": 1.14}}, {"charges": "+1/−1", "eV": {"HSE06": 1.03, "HISS": 1.28, "TASK": 0.72, "r²SCAN": 0.69}, "against Si": {"in the gap": ["HSE06", "HISS", "TASK", "r²SCAN"]}, "in_HSE06": {"both_charges_can_be_the_lowest": true, "mass_weighted_distortion_angstrom_root_u": 5.1, "note": "The two charges differ in their bonds, so the distortion and any relaxation energy include that rebonding, which may have a barrier.", "from the edges of Si, eV": {"over_valence": 1.03, "under_conduction": 0.09}, "from the edges of amorphous SiO₂, eV": {"over_valence": 4.57, "under_conduction": 2.9}, "from the edges of amorphous HfO₂, eV": {"over_valence": 3.88, "under_conduction": 1.67}, "eV in a cell of twice the area": 1.03}}, {"charges": "0/−1", "eV": {"HSE06": 0.92, "HISS": 1.23, "TASK": 0.68, "r²SCAN": 0.68}, "against Si": {"in the gap": ["HSE06", "HISS", "TASK", "r²SCAN"]}, "in_HSE06": {"both_charges_can_be_the_lowest": false, "mass_weighted_distortion_angstrom_root_u": 3.1, "note": "The two charges differ in their bonds, so the distortion and any relaxation energy include that rebonding, which may have a barrier.", "from the edges of Si, eV": {"over_valence": 0.92, "under_conduction": 0.21}, "from the edges of amorphous SiO₂, eV": {"over_valence": 4.45, "under_conduction": 3.02}, "from the edges of amorphous HfO₂, eV": {"over_valence": 3.77, "under_conduction": 1.78}, "at the fixed atoms of charge −1": {"vertical_level_eV": 0.56, "relaxation_energy_eV": 0.36}, "eV in a cell of twice the area": 0.92}}], "U = E(q+1) + E(q−1) − 2E(q), in eV, by q": {"0": {"HSE06": -0.23, "HISS": -0.1, "TASK": -0.09, "r²SCAN": -0.01}}, "charge_states": [{"charge": "+1", "formation_energy_eV": {"HSE06": 0.05, "HISS": -0.15, "r²SCAN": 0.38}, "in_HSE06": {"net_spin_moment_mu_B": 0, "atoms": [{"atom": "H291", "bonds_angstrom": {"O98": 0.968}, "iao_charge": 0.44}], "new_bonds_angstrom": {"O98–H291": 0.97}, "largest_move_of_a_host_atom_angstrom": {"within 5 Å": 0.17, "beyond": 0.06}, "included_correction_for_periodic_images_eV": 0.04, "near_atoms_angstrom": {"O102": [-1.84, 0.22, 0.75], "H291": [-0.02, -1.64, 1.23], "Si86": [1.4, -1.44, -0.81], "O98": [0.77, -2.03, 0.83], "O101": [1.13, 2.16, 0.92], "Si90": [-2.78, 0.27, -0.65], "Si89": [1.37, 2.43, -0.7], "Si96": [2.71, 0.56, -0.8], "Si75": [-0.21, -1.55, -2.52], "O272": [-0.3, 1.14, 2.73], "Si125": [-1.79, 1.1, 2.1], "Si74": [-1.48, 0.39, -2.57], "Si78": [-0.19, 2.35, -2.48], "Si212": [0.73, 2.38, 2.45], "O108": [3.65, 0.84, 0.51], "O209": [-2.25, 2.62, 1.83], "Si136": [1.42, -3.58, 1.43]}}, "change of HSE06's formation energy in a cell of twice the area, eV": 0.01, "higher_forms_without_the_electronic_search": {"HSE06": [{"eV_higher": 0.24, "net_spin_moment_mu_B": 0, "new_bonds_angstrom": {"Si86–H291": 1.48, "Si91–O98": 1.62, "Si136–O252": 1.8}, "broken_bonds_angstrom": {"Si86–Si91": 3.06, "O98–Si136": 3.2}}], "r²SCAN": [{"eV_higher": 0.08, "net_spin_moment_mu_B": 0, "new_bonds_angstrom": {"Si86–H291": 1.48, "Si91–O98": 1.62, "Si136–O252": 1.8}, "broken_bonds_angstrom": {"Si86–Si91": 3.05, "O98–Si136": 3.2}}, {"eV_higher": 0.43, "net_spin_moment_mu_B": 0, "new_bonds_angstrom": {"Si86–H291": 1.47}, "broken_bonds_angstrom": {"Si86–Si91": 3.43}}, {"eV_higher": 0.48, "net_spin_moment_mu_B": 0, "new_bonds_angstrom": {"Si86–H291": 1.48, "Si91–O98": 1.83}, "broken_bonds_angstrom": {"Si86–Si91": 3.14}}, {"eV_higher": 0.59, "net_spin_moment_mu_B": 0, "new_bonds_angstrom": {"O102–H291": 0.99}}, {"eV_higher": 0.65, "net_spin_moment_mu_B": 0, "new_bonds_angstrom": {"O97–H291": 1.0}}]}}, {"charge": "0", "formation_energy_eV": {"HSE06": 1.19, "HISS": 1.19, "r²SCAN": 1.07}, "in_HSE06": {"net_spin_moment_mu_B": 1, "atoms": [{"atom": "H291", "bonds_angstrom": {"Si86": 1.486}, "iao_charge": -0.14}, {"atom": "Si91", "bonds_angstrom": {"O103": 1.674, "Si83": 2.277, "Si87": 2.327}, "bond_angles_degrees": [92.6, 116.5, 127.1], "iao_charge": 0.45, "iao_charge_in_the_clean_stack": 0.43}, {"atom": "Si86", "bonds_angstrom": {"H291": 1.486, "O98": 1.658, "Si75": 2.385, "Si96": 2.402}, "bond_angles_degrees": [92.5, 96.1, 99.5, 109.9, 119.2, 127.5], "iao_charge": 0.59, "iao_charge_in_the_clean_stack": 0.5}], "new_bonds_angstrom": {"Si86–H291": 1.49}, "broken_bonds_angstrom": {"Si86–Si91": 2.91}, "largest_move_of_a_host_atom_angstrom": {"within 5 Å": 0.64, "beyond": 0.07}, "hirshfeld_spins": {"Si91": 0.37, "Si86": 0.09, "O103": 0.07}, "hyperfine_couplings_MHz": [{"atom": "Si91", "isotope": "Si-29", "isotropic": -240.1, "principal_values": [-344.4, -189.6, -186.4]}, {"atom": "H291", "isotope": "H-1", "isotropic": 64.2, "principal_values": [62.7, 63.5, 66.3]}, {"atom": "Si75", "isotope": "Si-29", "isotropic": -46.8, "principal_values": [-55.2, -43.7, -41.5]}, {"atom": "O103", "isotope": "O-17", "isotropic": -9.2, "principal_values": [-32.4, 2.2, 2.4]}], "localised_orbitals": [{"eV": 0.16, "spin": "up", "filling": 1.0, "share_on_the_near_atoms": 0.29, "largest_shares": {"Si91": 0.27, "Si86": 0.06, "Si87": 0.05, "O103": 0.05}}], "included_correction_for_periodic_images_eV": 0.0, "near_atoms_angstrom": {"H291": [0.0, 0.0, 0.0], "Si86": [0.94, -1.08, -0.39], "O102": [-2.08, 0.29, 0.8], "O98": [0.74, -2.1, 0.9], "O101": [1.23, 2.24, 0.91], "Si96": [2.74, 0.46, -0.77], "Si89": [1.43, 2.4, -0.72], "O272": [-0.31, 1.17, 2.64], "Si90": [-2.84, 0.27, -0.68], "Si75": [-0.13, -1.61, -2.46], "Si74": [-1.46, 0.32, -2.56], "Si125": [-1.85, 1.15, 2.14], "Si78": [-0.18, 2.31, -2.47], "Si212": [0.73, 2.4, 2.41], "O108": [3.68, 0.83, 0.52], "Si136": [1.43, -3.5, 1.39], "O209": [-2.32, 2.68, 1.97], "Si91": [2.6, -3.4, -0.98], "O103": [2.92, -3.44, 0.66], "Si87": [1.12, -5.19, -0.85], "Si83": [4.13, -3.46, -2.67]}}, "change of HSE06's formation energy in a cell of twice the area, eV": 0.01, "higher_forms_without_the_electronic_search": {"r²SCAN": [{"eV_higher": 0.22, "net_spin_moment_mu_B": 1, "new_bonds_angstrom": {"O98–H291": 0.96}, "broken_bonds_angstrom": {"Si86–O98": 2.73}}, {"eV_higher": 0.38, "net_spin_moment_mu_B": 1, "new_bonds_angstrom": {"Si90–H291": 1.5}, "broken_bonds_angstrom": {"Si90–Si95": 2.87}}]}}, {"charge": "−1", "formation_energy_eV": {"HSE06": 2.11, "HISS": 2.42, "r²SCAN": 1.75}, "in_HSE06": {"net_spin_moment_mu_B": 0, "atoms": [{"atom": "H291", "bonds_angstrom": {"Si86": 1.511}, "iao_charge": -0.19}], "new_bonds_angstrom": {"Si86–H291": 1.51}, "largest_move_of_a_host_atom_angstrom": {"within 5 Å": 0.43, "beyond": 0.11}, "localised_orbitals": [{"eV": 0.68, "spin": "both", "filling": 1.0, "share_on_the_near_atoms": 0.65, "largest_shares": {"Si91": 0.19, "Si86": 0.1, "Si96": 0.09, "H291": 0.07}}], "included_correction_for_periodic_images_eV": -0.01, "near_atoms_angstrom": {"H291": [0.06, -0.28, 0.02], "Si86": [1.1, -1.3, -0.39], "O102": [-2.07, 0.32, 0.78], "O98": [0.8, -2.18, 1.04], "O101": [1.2, 2.27, 0.9], "Si96": [2.68, 0.47, -0.8], "Si89": [1.44, 2.43, -0.74], "Si75": [-0.09, -1.55, -2.47], "O272": [-0.31, 1.18, 2.65], "Si90": [-2.83, 0.28, -0.7], "Si74": [-1.44, 0.35, -2.57], "Si125": [-1.84, 1.15, 2.12], "Si78": [-0.18, 2.34, -2.48], "Si212": [0.72, 2.41, 2.4], "O108": [3.65, 0.84, 0.5], "O209": [-2.33, 2.68, 2.0], "Si136": [1.49, -3.6, 1.45]}}, "change of HSE06's formation energy in a cell of twice the area, eV": 0.01, "higher_forms_without_the_electronic_search": {"r²SCAN": [{"eV_higher": 0.07, "net_spin_moment_mu_B": 0, "new_bonds_angstrom": {"Si85–H291": 1.51}}, {"eV_higher": 0.16, "net_spin_moment_mu_B": 0, "new_bonds_angstrom": {"Si90–H291": 1.55}}, {"eV_higher": 0.21, "net_spin_moment_mu_B": 0, "new_bonds_angstrom": {"O98–Hf275": 2.39, "O98–H291": 0.97}, "broken_bonds_angstrom": {"Si86–O98": 3.48}}, {"eV_higher": 0.32, "net_spin_moment_mu_B": 0, "new_bonds_angstrom": {"Si75–H291": 1.59}, "broken_bonds_angstrom": {"Si65–Si75": 2.76}}, {"eV_higher": 0.37, "net_spin_moment_mu_B": 0, "new_bonds_angstrom": {"O196–Hf275": 2.45, "Si254–H291": 1.48}}, {"eV_higher": 0.59, "net_spin_moment_mu_B": 0, "new_bonds_angstrom": {"Si90–H291": 1.55}}]}}], "agreement_of_the_functionals": {"formation_energies_of_one_sign": "2 of 3"}, "run_times": ["r²SCAN relaxation in our DFT code, 32 runs (290 to 291 atoms): 195 to 2,231 s each on 16 vCPUs (AMD EPYC, AMD EPYC 9755, Intel Xeon, Intel Xeon 6975P-C).", "search of the defect's forms with the learned potential PET-MAD, 2 runs (291 atoms): 625 to 898 s each on 16 vCPUs (AMD EPYC).", "r²SCAN single point with a search for lower states in our DFT code, 4 runs (290 to 291 atoms): 184 to 348 s each on 32 vCPUs (AMD EPYC).", "r²SCAN rough single points on the proposed forms in our DFT code, 8 runs (291 atoms): 54 to 399 s each on 16 vCPUs (AMD EPYC, Intel Xeon).", "relaxations with a learned potential, and not DFT, 6 runs (291 atoms): 8 to 20 s each on one shared H100.", "HSE06 relaxation in our DFT code, 5 runs (290 to 291 atoms): 435 to 1,571 s each on 32 vCPUs (AMD EPYC, Intel Xeon).", "HSE06 single point with a search for lower states in our DFT code (290 atoms): 86 s on one H200.", "HSE06 single point with a search for lower states in our DFT code, 5 runs (291 atoms): 60 to 84 s each on one H100.", "HISS single point with a search for lower states in our DFT code, 3 runs (291 atoms): 91 to 105 s each on one H100.", "HISS single point with a search for lower states in our DFT code (290 atoms): 100 s on one H200.", "TASK single point with a search for lower states in our DFT code, 3 runs (291 atoms): 19 to 21 s each on one H100.", "TASK single point with a search for lower states in our DFT code (290 atoms): 185 s on 32 vCPUs (AMD EPYC).", "HSE06 relaxation in our DFT code, 4 runs (580 to 581 atoms): 72 to 172 s each on one H100."]}